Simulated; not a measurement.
{"formula": "Ba3Mg2Zn4", "space_group": "C2/m", "property": "orbital make-up of the electronic states", "method": {"name": "r²SCAN, with Löwdin's projections of the states", "program": "our DFT code", "known_error": "In our tests on 61 crystals, our DFT code and VASP agreed within 0.05 eV on a centre and 1 point on a share nine times in ten, but another choice of orbitals often changes a share by 10 to 60% of itself, and typically moves a centre by 0.1 eV, or by 0.3 for an early metal's d and 0.7 for a metal's p."}, "notes": ["Our DFT code projects the states on free atoms' orbitals, made orthogonal by Löwdin's method, and our own script averages over energy, so counts and shares are approximate.", "A shell's centre is the mean energy of the middle 80% of its filled states, over all its element's atoms, and its marks are the means around their 10% and 90% points. Its count includes its share of the bonds, so a formally empty shell has one too.", "In our tests against measurement (in arXiv:1505.05245 and arXiv:2007.11150), r²SCAN put the d states of Zn and Cd 1.6 to 3.2 eV too high.", "Energies are from the Fermi level, and states are counted down to −17 eV. A shell may have gaps between its marks, so its centre is a mean and needn't be a level. Weight in a distant band can pull a mark far out, and the centre too.", "Densities of states are of both spins, and are converged to about 5%, except beside narrow peaks and in dips. Those at the Fermi level are averaged over about 0.1 eV, so beside a steep edge they take in its tail.", "The empty d shell of Ba is projected on for the shares, and not for the counts.", "The d shell of Ba is wide enough to take in part of the neighbours' states, so its weight at the Fermi level can be too high.", "These states are calculated without spin–orbit coupling, which would split Ba 5p."], "caution": "Some of these results are doubtful; see the notes after them.", "values": {"filled_shells": {"Ba 5p": {"electrons_per_atom": 6.0, "centre_eV": -14.31, "lower_mark_eV": -14.5, "upper_mark_eV": -14.1}, "Zn 3d": {"electrons_per_atom": 10.0, "centre_eV": -7.32, "lower_mark_eV": -7.6, "upper_mark_eV": -7.1}}, "states_at_the_fermi_level_per_eV_per_atom": 0.61, "mean_states_per_eV_per_atom_in_ranges_from_the_fermi_level": {"−1.5 to 0 eV": 0.54, "−0.3 to 0 eV": 0.73, "0 to 0.3 eV": 0.71, "0 to 1.5 eV": 0.75}, "shares_at_the_fermi_level_percent": {"Ba 5d": 55, "the rest": 45}, "states_at_the_fermi_level_per_eV_per_atom_of_its_element": {"Ba 5d": 1.0, "Zn 3d": 0.005}}, "structure": {"cell": {"a": 12.241, "b": 4.649, "c": 9.946, "beta": 100.25}, "sites": [["Ba", "2a", 0, 0, 0], ["Ba", "4i", 0.3884, 0, 0.6115], ["Mg", "4i", 0.3084, 0, 0.2109], ["Zn", "4i", 0.1128, 0, 0.673], ["Zn", "4i", 0.2611, 0, 0.9271]], "relaxed_in": "r²SCAN", "starting_structure": "a calculated one from the Alexandria database"}, "ground_state": {"method": "r²SCAN", "program": "our DFT code", "energy_above_hull_meV_per_atom": 28, "magnetic_order": "none"}, "notes_on_the_results": {"notes": ["Within 1.5 eV of the Fermi level the density of states, per eV and atom and averaged over about 0.1 eV, is highest (1.03) at +0.35 eV. It stays above half of that from −0.93 to +1.33 eV. Within 1.5 eV of the Fermi level it is lowest (0.30) at the lower end of that range.", "The rest of the states lies in shells that aren't named, such as most elements' outer s, or in no orbital, as between the atoms. At the Fermi level it is so large that the named shells are a poor description. Most metals' empty p shells aren't projected on, so their neighbours' counts and shares take in part of that weight."]}, "run_times": {"this_property": ["Our DFT code, r²SCAN single point with density of states, 2 runs (9 atoms, 256 k-points, 1,575-point k-mesh for the density of states): 41 to 45 s each on 16 vCPUs (AMD EPYC).", "Of these, the runs added for the analysis of the shells (methods run: r²SCAN) used 11 vCPU-minutes.", "Of these, the runs added for the analysis of the Fermi level (methods run: r²SCAN) used 12 vCPU-minutes.", "A calculation may also rest on runs that weren't added for it."]}}